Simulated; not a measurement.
{"material": "P4₁2₁2 TeO₂(101) on Fm-3m Au(100)", "what": "A dielectric film's permittivity, and the inverse capacitance of its ideal interface, calculated in r²SCAN+rVV10", "check_against_measurements": "The interface capacitance from this method failed its check against measurements, so it is only an ideal, abrupt interface's and shouldn't be taken for a real device's. On six measured capacitors it did worse than guessing, being about 60 m²/F too low for two of amorphous Al₂O₃, for which sapphire stood in, and from 7 too low to 9 too high for the others. The permittivities were far better than guessing, but also missed the bars that were set beforehand: the static one through a few crystals with soft modes, and the electronic one narrowly.", "cell": {"method": "Both lattices are from r²SCAN+rVV10 in VASP, and the electrode is strained to fit the film. This is the pair's smallest fit, whose faces needn't be those that would grow. The learned potential PET-MAD, with D3's dispersion, relaxed 32 placings and chose the endings and how the two lie. r²SCAN+rVV10 in our DFT code then relaxed the stack to 0.01 eV/Å, within any symmetry that it nearly had, and with the electrode's last 3 Å held where that potential left it. The DFT runs have no spin. It wasn't searched for unstable modes, and nothing tests whether the two would react.", "film": {"bulk_lattice_lengths_A": [4.776, 4.776, 7.6], "atoms": 144, "thickness_between_outer_atoms_A": 23.1, "plane_at_the_interface_before_relaxing": "4 O and 2 Te"}, "electrode": {"bulk_lattice_lengths_A": [4.112, 4.112, 4.112], "atoms": 50, "thickness_between_outer_atoms_A": 8.2, "plane_at_the_interface_before_relaxing": "10 Au", "strain_in_the_plane": "+3.9% and −2.4%"}, "shortest_distance_across": "2.42 Å, from the electrode's Au to the film's O"}, "definitions": "The permittivity is along the film's normal. For a film of thickness t, 1/C per area is t/(ε ε₀) plus this one interface's inverse capacitance, and a capacitor's other interface adds its own. t counts from where the film would begin if all its atoms had the density of its middle, and each Å by which that plane is moved into the film adds 11.29/ε m²/F. A negative value only means that the film acts thinner than t. The added oxide thickness is the same quantity in Å of SiO₂. The electrode's imperfect screening is included. A small part of that, the Fermi level's rise within its bands, was worked out from its levels outside the program. Here t counts from 1.47 Å above the electrode's highest atom. Our DFT code's own output counts t from the input's dielectric_boundary, midway between the two sides, and lacks that small part, so it prints another value.", "with_relaxed_ions": {"method": "r²SCAN+rVV10, on 3×3 k-points with 0.15 eV of Gaussian smearing. A charged sheet over the film draws in 3×10¹² electrons per cm², and the values come from a straight line through the potential's change in the film. The ions relax in its field, at 0 K, with the film free along its normal and in shear but clamped in its plane. Constant forces cancel those that the first relaxation left.", "program": "Our DFT code (PAW, 500 eV)", "known_error": "The permittivity was a median of 4% from measurements at room temperature, on 39 crystals, but four of the five measured above 30 came out 18 to 110% too high. The inverse capacitance failed its check, and in trials on about 40 stacks a thicker film, a tighter relaxation or an electrode's finer k-mesh moved it by up to 0.8 m²/F, but for one that then fell into another structure.", "warnings": ["Some of these results are doubtful; see the notes after them."], "errors_from_the_lines_bend_and_any_leak_alone": {"permittivity": 1.0, "inverse_capacitance_m2_per_F": 0.3}, "static_permittivity": 22.4, "inverse_interface_capacitance_m2_per_F": -1.2, "added_oxide_thickness_A": -0.4, "notes_on_the_results": {"warnings": ["The gate stack's results may be inaccurate because the permittivity varies by 4.5% near the middle of the film. Use a thicker film of one material."]}}, "with_frozen_ions": {"method": "r²SCAN+rVV10, on 3×3 k-points with 0.15 eV of Gaussian smearing. A charged sheet over the film draws in 3×10¹² electrons per cm², and the values come from a straight line through the potential's change in the film. The ions are frozen.", "program": "Our DFT code (PAW, 500 eV)", "known_error": "The permittivity was 5% too high on average, against 36 measured crystals. This inverse capacitance wasn't compared with measurements. A k-mesh twice as fine moved it by up to 0.3 m²/F on ten electrodes. VASP repeated it within 0.5 on five of the six stacks that had a value in both codes.", "errors_from_the_lines_bend_and_any_leak_alone": {"permittivity": 0.04, "inverse_capacitance_m2_per_F": 0.2}, "electronic_permittivity": 5.25, "inverse_interface_capacitance_m2_per_F": -0.2, "added_oxide_thickness_A": -0.1}, "bulk_crystal": {"method": "The dielectric response of the film's bulk crystal in r²SCAN+rVV10, along the film's normal, at 0 K and in a fixed cell", "program": "our DFT code", "known_error": "Against measurements, the electronic value was 5% too high on average (41 crystals). The static one was a median of 5% off (43), but up to 60% too high where a mode is soft, and over three times too high in rutile.", "pressure_at_this_lattice_GPa": 0.4, "static_permittivity": 21.9, "electronic_permittivity": 5.22}, "structure": {"about": "As relaxed above. The first 144 atoms are the film's.", "cell_in_the_plane_A": [[0.0, 8.976], [-9.552, 0.0]], "symbols": "Te O O O Te O O Te O O O Te Te O O O Te O O Te O O O Te Te O O O Te O O Te O O O Te Te O O O Te O O Te O O O Te Te O O O Te O O Te O O O Te Te O O O Te O O Te O O O Te Te O O O Te O O Te O O O Te Te O O O Te O O Te O O O Te Te O O O Te O O Te O O O Te Te O O O Te O O Te O O O Te Te O O O Te O O Te O O O Te Te O O O Te O O Te O O O Te Au Au Au Au Au Au Au Au Au Au Au Au Au Au Au Au Au Au Au Au Au Au Au Au Au Au Au Au Au Au Au Au Au Au Au Au Au Au Au Au Au Au Au Au Au Au Au Au Au Au", "positions_A": "-0.07 5.21 39.29; -4.09 3.17 39.17; -0.91 6.96 39.40; -0.74 0.71 38.91; -2.10 8.42 38.59; -1.45 4.48 38.23; -3.76 5.88 37.82; -4.62 2.13 37.69; -3.21 0.90 37.46; -3.19 3.33 36.53; -1.69 7.77 36.86; -2.53 5.06 36.54; -0.14 8.08 35.40; -4.12 5.50 35.21; -0.67 0.91 35.22; -1.16 3.53 34.70; -2.28 2.02 34.42; -1.34 7.19 34.26; -3.72 8.52 33.72; -4.68 4.78 33.54; -3.55 3.30 33.29; -3.06 5.84 32.69; -1.73 1.44 32.70; -2.53 7.65 32.54; -0.13 1.67 31.35; -4.10 7.92 31.18; -0.66 3.48 31.15; -1.16 6.05 30.61; -2.28 4.56 30.31; -1.28 0.77 30.15; -3.66 2.12 29.68; -4.66 7.31 29.47; -3.54 5.82 29.18; -3.04 8.39 28.65; -1.71 3.95 28.61; -2.51 1.22 28.49; -0.11 4.21 27.25; -4.11 1.49 27.12; -0.65 6.01 27.08; -1.15 8.59 26.55; -2.27 7.10 26.25; -1.27 3.31 26.06; -3.66 4.67 25.59; -4.67 0.88 25.42; -3.54 8.36 25.13; -3.05 1.96 24.59; -1.71 6.49 24.55; -2.51 3.76 24.39; -0.12 6.76 23.19; -4.12 4.01 23.04; -0.64 8.57 23.03; -1.19 2.16 22.47; -2.29 0.65 22.21; -1.30 5.88 22.00; -3.71 7.18 21.47; -4.66 3.41 21.32; -3.57 1.89 21.05; -3.03 4.48 20.53; -1.72 8.98 20.54; -2.51 6.28 20.33; -0.08 0.34 19.26; -4.10 6.49 18.89; -0.71 2.09 19.05; -1.08 4.69 18.30; -2.27 3.25 17.96; -1.30 8.37 18.07; -3.68 0.88 17.48; -4.66 5.90 17.19; -3.42 4.53 16.77; -3.10 7.29 16.36; -1.58 2.49 16.42; -2.32 9.01 16.51; -4.85 5.21 39.29; -8.87 3.17 39.17; -5.69 6.96 39.40; -5.51 0.71 38.91; -6.87 8.42 38.59; -6.22 4.48 38.23; -8.54 5.88 37.82; -9.40 2.13 37.69; -7.99 0.90 37.46; -7.97 3.33 36.53; -6.47 7.77 36.86; -7.31 5.06 36.54; -4.91 8.08 35.40; -8.90 5.50 35.21; -5.45 0.91 35.22; -5.94 3.53 34.70; -7.06 2.02 34.42; -6.11 7.19 34.25; -8.49 8.52 33.72; -9.46 4.78 33.54; -8.33 3.30 33.29; -7.83 5.84 32.69; -6.50 1.44 32.70; -7.30 7.65 32.54; -4.91 1.67 31.35; -8.88 7.92 31.18; -5.43 3.48 31.15; -5.93 6.05 30.61; -7.05 4.56 30.31; -6.05 0.77 30.15; -8.44 2.12 29.68; -9.44 7.32 29.47; -8.32 5.82 29.18; -7.82 8.39 28.65; -6.49 3.95 28.61; -7.28 1.22 28.48; -4.89 4.21 27.25; -8.88 1.49 27.12; -5.43 6.01 27.08; -5.92 8.59 26.55; -7.05 7.09 26.25; -6.04 3.31 26.05; -8.43 4.67 25.58; -9.44 0.88 25.42; -8.31 8.36 25.12; -7.82 1.95 24.58; -6.49 6.49 24.55; -7.29 3.76 24.38; -4.90 6.74 23.18; -8.89 4.01 23.03; -5.42 8.55 23.01; -5.95 2.15 22.46; -7.04 0.64 22.20; -6.07 5.84 22.01; -8.45 7.19 21.49; -9.44 3.41 21.32; -8.35 1.88 21.06; -7.80 4.46 20.52; -6.49 8.99 20.49; -7.30 6.27 20.31; -4.90 0.35 19.17; -8.87 6.50 18.95; -5.50 2.11 19.00; -5.87 4.60 18.19; -7.10 3.14 17.93; -6.02 8.43 17.93; -8.53 0.69 17.53; -9.34 5.93 17.19; -8.25 4.44 16.81; -7.73 7.04 16.55; -6.57 2.33 16.34; -7.24 8.88 16.34; -8.75 8.73 6.00; -1.11 7.83 8.01; -8.73 8.74 10.04; -1.09 7.81 11.99; -8.92 8.82 14.09; -2.06 0.65 6.00; -3.97 8.72 8.01; -2.05 0.65 10.02; -3.97 8.69 11.96; -2.13 0.68 13.86; -4.93 1.54 6.00; -6.84 0.64 8.01; -4.97 1.54 10.03; -6.88 0.67 12.12; -4.86 1.48 14.02; -0.15 6.03 6.00; -2.06 5.13 8.01; -0.11 6.03 10.03; -2.03 5.09 12.04; -0.14 6.06 14.07; -3.02 6.93 6.00; -4.93 6.03 8.01; -3.01 6.90 10.01; -4.91 5.97 12.02; -2.96 6.79 13.99; -5.88 7.83 6.00; -7.79 6.93 8.01; -5.91 7.83 10.04; -7.78 6.97 12.10; -5.71 7.78 14.02; -1.11 3.34 6.00; -3.02 2.44 8.01; -1.10 3.36 10.01; -3.04 2.48 11.99; -1.20 3.41 14.19; -3.97 4.24 6.00; -5.88 3.34 8.01; -4.00 4.23 10.00; -5.93 3.31 12.11; -4.03 4.16 14.08; -6.84 5.13 6.00; -8.75 4.24 8.01; -6.85 5.13 10.05; -8.75 4.26 12.11; -6.80 5.17 14.07; -7.79 2.44 6.00; -0.15 1.54 8.01; -7.79 2.45 10.04; -0.16 1.62 12.05; -7.91 2.53 14.14"}, "run_times": ["structure search with the learned potential PET-MAD and D3 (194 atoms): 613 s on 16 vCPUs (AMD EPYC).", "r²SCAN+rVV10 relaxation of the stack in our DFT code (194 atoms): 1,194 s on 32 vCPUs (AMD EPYC).", "r²SCAN+rVV10 gating of the stack with frozen ions in our DFT code (194 atoms): 875 s on 32 vCPUs (AMD EPYC).", "r²SCAN+rVV10 gating of the stack with relaxed ions in our DFT code (194 atoms): 4,985 s on 60 vCPUs (Intel Xeon).", "r²SCAN+rVV10 dielectric response of the bulk crystal in our DFT code (12 atoms): 99 s on 16 vCPUs (AMD EPYC)."]}